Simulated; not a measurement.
{"step": "OC(O)CHC(O)O* + O* → OC(O)CC(O)O* + OH*", "face": "Pt(111)", "about": "Part of a network of reactions for the thermal atomic layer deposition of Pt on itself. The slab was cut from the crystal at rev-vdW-DF2's lattice (a = 3.954 Å), and is 6.8 Å thick, with its lowest 50% of atoms held. In rev-vdW-DF2's tests of this slab with Cl, CO and an adatom, a finer k-mesh than the energies' moved an energy of adsorption by up to 0.02 eV (1.5%), a wider cell (where the site was the same) by 0.03 eV (1.7%), and more held layers by 0.04 eV (2.7%), where the percentages are of those energies' mean size.", "method": "Plane-wave PAW DFT in our DFT code. rev-vdW-DF2 made the structures and vibrations, from starts that learned potentials proposed, and r²SCAN+rVV10, optB88-vdW and RPBE are single points on those structures. optB88-vdW is close kin to rev-vdW-DF2, so their agreement shows little, and RPBE has no dispersion, so it binds large fragments too weakly. A star marks what is adsorbed. Each fragment is alone in its cell on a clean face, where a film that grows is crowded and rough. Energies are electronic, with no zero-point energy unless they say so. The slab is Pt76, with its lowest 38 atoms held, in a cell of 1.29 nm² by 25 Å, with a dipole correction. Its k-mesh is 2×2 shifted for structures and 3×3 shifted for energies, which are extrapolated from a Gaussian smearing of 0.2 eV. Each energy had a search for lower electronic states. rev-vdW-DF2's also tested for a magnet, and the other methods have spin only where it found one. Wavenumbers are with the slab held still, so by the reduced mass the stretch of a bond to one of its atoms is too low, by up to about half where that atom is much the lighter. Reactants and products are each at their lowest found, and apart, from runs that aren't among those timed here. Atoms count as bonded within 1.22 times the sum of their covalent radii plus 0.1 Å, and hollows of different stacking aren't told apart.", "search": "The learned potential PET-MAD began 18 scans and 40 guesses with the bonds half made, and refined the lowest, which it also tried at 24 other places. Another learned potential climbed from 32 copies of the lowest tops. DFT tried 3 of the lowest paths, and a lower one may exist. Moves between sites and conformers are taken to be faster than the step. One calculator jumped between all these structures, which is the likely cause of any warning on its trajectory's energy.", "known_errors": ["Against 15 barriers of small molecules on Ru, Rh, Ir and NiAl, derived from measurements (three are those of functionals that match molecular beams, one of them RPBE), the mean absolute error was 0.41 eV (46% of the mean size) in rev-vdW-DF2, 0.50 (55%) in r²SCAN+rVV10, 0.35 (39%) in optB88-vdW and 0.16 (18%) in RPBE. On average rev-vdW-DF2 put the 7 from the gas 0.56 eV (77%) too low, the 5 splittings on the surface 0.29 eV (31%) too low and the 3 recombinations 0.28 eV (22%) too high. In rev-vdW-DF2, 29 differences between them of over 0.2 eV (0.87 on average) were 58% off, and 86% had the right sign. So rev-vdW-DF2 missed our pass mark (0.2 eV and 25%, with differences under 50% off and 85% right in sign). RPBE met it. Trends between faces are barely tested. No measured case had a halogen, a precursor or a large ligand, or was on Mo or a silicide.", "A random 162 steps were searched again on PET-MAD alone, about three times as hard and from another seed. In rev-vdW-DF2 its top was over 0.1 eV lower (about 14% of a typical barrier) in 24, and that much higher in 11. Only 10 of the lower ones were converged saddles that lead to the products, and those were at most 0.5 eV lower.", "As a test of the program alone, VASP made r²SCAN+rVV10 single points on the same structures for 1099 steps of smaller fragments without spin. Its barriers differed from our DFT code's by a mean 0.004 eV (0.6% of their mean size), and by at most 0.03."], "outcome": "The top is a saddle that was converged on DFT's forces, with a negative curvature along its mode. DFT relaxations from its two sides gave the structures before and after it. Those could stop at 0.05 eV/Å, so either may be a shelf and no true minimum.", "top_above_the_reactants_eV": {"rev-vdW-DF2": 1.53, "r²SCAN+rVV10": 1.7, "optB88-vdW": 1.58, "RPBE": 1.57, "range": "0.17 eV, 11% of their mean size (0.17 eV without RPBE)"}, "reaction_energy_eV": {"rev-vdW-DF2": 0.12, "r²SCAN+rVV10": 0.29, "optB88-vdW": 0.14, "RPBE": -0.14, "range": "0.43 eV, 249% of their mean size (0.17 eV without RPBE)", "signs": "differ, but only by RPBE's"}, "rates": {"about": "By transition-state theory, at kT/h over the highest in free energy of the top and the two sides, with no tunnelling, diffusion or count of equivalent paths. Where two fragments meet, a constant is per site, and is to be multiplied by both coverages. The adsorbate's atoms vibrate harmonically on a rigid slab, with imaginary modes and those under 50 cm⁻¹ raised to that, which understates the entropy of what is loosely bound.", "°C": [200, 300, 400], "forward": {"rev-vdW-DF2_zero_point_change_to_the_top_eV": -0.17, "rev-vdW-DF2_prefactor_over_the_top_at_300_°C_per_s": "1.1e+13", "log10_rate_constant_per_s": {"rev-vdW-DF2": [-1.4, 1.1, 3.0], "r²SCAN+rVV10": [-3.3, -0.4, 1.6], "optB88-vdW": [-2.0, 0.7, 2.6], "RPBE": [-1.9, 0.8, 2.7], "range": [1.9, 1.5, 1.4], "range_without_RPBE": [1.9, 1.5, 1.4]}}, "backward": {"rev-vdW-DF2_zero_point_change_to_the_top_eV": -0.15, "rev-vdW-DF2_prefactor_over_the_top_at_300_°C_per_s": "2.6e+12", "log10_rate_constant_per_s": {"rev-vdW-DF2": [-1.0, 1.4, 3.0], "r²SCAN+rVV10": [-1.0, 1.3, 3.0], "optB88-vdW": [-1.3, 1.1, 2.8], "RPBE": [-4.2, -1.3, 0.8], "range": [3.2, 2.7, 2.2], "range_without_RPBE": [0.3, 0.3, 0.2]}}}, "in_rev-vdW-DF2": {"apart": {"OC(O)CHC(O)O*": "O to 1 Pt (×3); C to 1 Pt", "O*": "O to 3 Pt", "OH*": "O to 2 Pt", "OC(O)CC(O)O*": "O to 1 Pt (×2); C to 2 Pt"}, "along_the_path": {"before": {"eV_against_the_top_on_the_structures_mesh": -1.04, "parting_C4–H5_Å": 1.1, "forming_H5–O9_Å": 2.91, "bonded": "O to 1 Pt (×3); C to 1 Pt; O to 3 Pt"}, "top": {"eV_against_the_top_on_the_structures_mesh": 0.0, "parting_C4–H5_Å": 1.42, "forming_H5–O9_Å": 1.21, "bonded": "O to 1 Pt (×3); C to 1 Pt; O to 2 Pt"}, "after": {"eV_against_the_top_on_the_structures_mesh": -1.38, "parting_C4–H5_Å": 2.94, "forming_H5–O9_Å": 0.98, "bonded": "O to 1 Pt (×2); C to 2 Pt; O to 2 Pt"}}, "at_the_top": {"bonds_to_the_slab_Å": {"O1–Pt(s)": [2.13], "O3–Pt(s)": [2.13], "C4–Pt(s)": [2.02], "O8–Pt(s)": [2.05], "O9–Pt(s)": [2.06, 2.06]}, "own_bonds_Å": {"O1–C2": 1.28, "C2–O3": 1.3, "C2–C4": 1.49, "C4–C6": 1.5, "C6–O7": 1.22, "C6–O8": 1.32, "H5–O9": 1.21}, "bader_charge_e": -1.49, "bader_charges_e": {"O1": -1.02, "C2": 1.48, "O3": -1.0, "C4": -0.22, "H5": 0.43, "C6": 1.58, "O7": -1.03, "O8": -0.95, "O9": -0.76}, "work_function_eV": {"clean": 5.95, "with_it": 6.79}, "d_band_centre_of_the_bonded_atoms_when_clean_eV": -2.18, "largest_move_of_a_slab_atom_Å": 0.23, "wavenumbers_cm-1": "1449i 61 112 118 127 192 257 267 292 306 318 380 400 475 568 582 675 702 738 906 945 1159 1182 1199 1248 1306 1610", "structure_Å": "O1 0.00 0.00 2.09; C2 0.91 -0.90 2.08; O3 2.18 -0.62 2.10; C4 0.55 -2.34 1.91; H5 -0.86 -2.56 1.90; C6 1.43 -3.28 2.68; O7 1.18 -3.50 3.86; O8 2.49 -3.83 2.10; O9 -2.01 -2.70 1.55; Pt(s) -0.15 0.41 0.00; Pt(s) 2.63 -0.71 0.02; Pt(s) 0.47 -2.49 -0.11; Pt(s) 2.91 -3.63 0.11; Pt(s) -2.03 -4.14 0.08; Pt(s) -2.42 -1.32 0.07"}}, "run_times": ["a search for a fragment's poses with the learned potential PET-MAD (84 atoms): 589 s on 16 vCPUs (Intel Xeon).", "a search for a step's saddles with the learned potential PET-MAD (85 atoms): 1,847 s on 16 vCPUs (AMD EPYC).", "rev-vdW-DF2 search for a saddle and its ends in our DFT code, with the learned potential PET-MAD choosing the steps, 2 runs (85 atoms): 1,511 to 3,850 s each on 16 vCPUs (Intel Xeon).", "rev-vdW-DF2 relaxation of a slab in our DFT code (76 atoms): 85 s on 16 vCPUs (Intel Xeon).", "rev-vdW-DF2 single point on a slab in our DFT code, with a search for lower electronic states, 3 runs (76 to 85 atoms): 26 to 941 s each on 16 vCPUs (AMD EPYC, Intel Xeon).", "r²SCAN+rVV10 single point on a slab in our DFT code, with a search for lower electronic states, 2 runs (76 to 85 atoms): 201 to 747 s each on 16 vCPUs (AMD EPYC, Intel Xeon).", "optB88-vdW single point on a slab in our DFT code, with a search for lower electronic states, 2 runs (76 to 85 atoms): 106 to 238 s each on 16 vCPUs (AMD EPYC, Intel Xeon).", "RPBE single point on a slab in our DFT code, with a search for lower electronic states, 2 runs (76 to 85 atoms): 78 to 88 s each on 16 vCPUs (AMD EPYC, Intel Xeon).", "searches for saddles and their ends with a learned potential, and not DFT (85 atoms): 23 s on one shared H100.", "rev-vdW-DF2 force constants of an adsorbate by finite differences in our DFT code, 2 runs (85 atoms): 604 to 609 s each on 16 vCPUs (AMD EPYC)."]}